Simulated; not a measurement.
{"formula": "BaFe3(CO3)4", "space_group": "R3", "property": "electric field gradients and quadrupole couplings", "method": {"name": "r²SCAN+U (U = 2.5 eV on Fe)", "program": "dft", "known_error": "In our tests on 74 crystals, none a known magnet or with a U, 83 quadrupole couplings lay typically 10% from the measured ones, but small ones can be far off, and in four salts with nearly degenerate d orbitals Fe's Mössbauer splittings were mostly 1.6 to 3 times too large."}, "notes": ["The gradients are for atoms at rest. Vzz is the tensor's principal value of largest size. A coupling is the size of eQVzz/h, for the isotope's tabulated quadrupole moment Q (Stone, IAEA, INDC(NDS)-0833, 2021). A site's number counts its element's sites in the structure's order.", "The gradients are those of the magnetic state, whose order, uneven filling of the orbitals or slight distortion can give a site a gradient or an asymmetry that the structure's symmetry forbids. Where it makes a site's atoms differ, the largest is given. An NQR line leaves out the hyperfine field of that order, which would split it.", "The remaining notes are on the crystal's structure and ground state.", "In our tests on oxides, the gap in r²SCAN with a U missed measured ones by 0.5 eV on average, and was about as often too wide as too narrow.", "r²SCAN+U can choose the wrong magnetic order, or give one to a crystal that really has none.", "With a U, an order of the d orbitals can distort a crystal far more than it really does."], "caution": "Some of these results are doubtful; see the notes after them.", "values": {"sites": {"Ba": {"Vzz_1e21_V_per_m2": -7.54, "asymmetry": 0.0, "isotope": "137Ba", "quadrupole_coupling_size_MHz": 43.0, "highest_NQR_line_MHz": 21.5}, "Fe": {"Vzz_1e21_V_per_m2": 20.3, "asymmetry": 0.04}, "C1": {"Vzz_1e21_V_per_m2": 2.89, "asymmetry": 0.0}, "C2": {"Vzz_1e21_V_per_m2": 2.81, "asymmetry": 0.19}, "O1": {"Vzz_1e21_V_per_m2": -12.8, "asymmetry": 0.93, "Vzz_axis": "at 87° to its shortest bond (to C)", "isotope": "17O", "quadrupole_coupling_size_MHz": 7.92, "highest_NQR_line_MHz": 2.12}, "O2": {"Vzz_1e21_V_per_m2": 12.6, "asymmetry": 0.77, "Vzz_axis": "towards a neighbouring C", "isotope": "17O", "quadrupole_coupling_size_MHz": 7.79, "highest_NQR_line_MHz": 2.14}, "O3": {"Vzz_1e21_V_per_m2": 12.8, "asymmetry": 0.97, "isotope": "17O", "quadrupole_coupling_size_MHz": 7.94, "highest_NQR_line_MHz": 2.11}, "O4": {"Vzz_1e21_V_per_m2": -13.3, "asymmetry": 0.96, "Vzz_axis": "at 90° to its shortest bond (to C)", "isotope": "17O", "quadrupole_coupling_size_MHz": 8.2, "highest_NQR_line_MHz": 2.18}}}, "structure": {"cell": {"a": 9.743, "c": 8.266}, "sites": [["Ba", "3a", 0, 0, 0], ["Fe", "9b", 0.0087, 0.55, 0.0281], ["C", "3a", 0, 0, 0.5325], ["C", "9b", 0.1227, 0.3401, 0.8643], ["O", "9b", 0.0033, 0.1936, 0.2234], ["O", "9b", 0.0121, 0.5918, 0.5425], ["O", "9b", 0.1135, 0.4362, 0.4961], ["O", "9b", 0.1335, 0.1318, 0.5331]], "relaxed_in": "r²SCAN+U (U = 2.5 eV on Fe)", "starting_structure": "a calculated one from the Alexandria database"}, "ground_state": {"method": "r²SCAN+U", "program": "dft", "energy_above_hull_meV_per_atom": 46, "magnetic_order": "antiferromagnetic"}, "notes_on_the_results": {"notes": ["By Löwdin's projections, O1's p orbital along the axis of Vzz holds 1.83 electrons, and the two across it 1.54 each on average; O3's p orbital along the axis of Vzz holds 1.45 electrons, and the two across it 1.74 each on average; O4's p orbital along the axis of Vzz holds 1.85 electrons, and the two across it 1.56 each on average. These counts move charge from anions to cations, so they compare only between sites with like neighbours, and to about 0.03 electron. In our tests such counts followed large changes of a gradient, but not always those of about 10%.", "Where the asymmetry is near 1, Vzz's sign and axis say little.", "The remaining notes are on the crystal's structure and ground state.", "The crystal's relaxation began in space group R32 with 20 atoms in the primitive cell, and didn't keep that symmetry.", "The electrons with a U may settle in several states, and this is the lowest that a search found in this cell."]}, "run_times": {"this_property": ["r²SCAN+U single point with electric field gradients (40 atoms, 88 k-points, spin-polarised): 1.8 min on 16 vCPUs (AMD EPYC).", "r²SCAN+U single point (40 atoms, 88 k-points, spin-polarised): 3.1 min on 16 vCPUs (AMD EPYC).", "Together these used 79 vCPU-minutes."]}}